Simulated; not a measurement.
{"formula": "Ti3Mo3Ge2Si", "space_group": "P-62m", "property": "electron–phonon coupling and superconductivity", "method": {"name": "Harmonic phonons and their coupling to the electrons by linear response in r²SCAN, without spin–orbit coupling, and then the isotropic Eliashberg equations, with an assumed μ* of 0.13, the conventional value (arXiv:cond-mat/9604124), which we take at the phonons' root mean square energy", "program": "dft", "known_error": "In our tests on 39 superconductors it gave 0.3 to 5.5 times the measured transition temperature, and typically 1.3 times, on 20 its λ was typically 1.5 times the value inferred from experiment, and a few metals that hardly superconduct, or don't, got transitions of up to 12 K."}, "notes": ["The mesh of phonons stands for a supercell 13 Å wide. The electrons' smearing of 0.4 eV, with which the phonons were calculated, can hide a weak charge-density wave. For the sums over the Fermi surface, the phonons and their coupling were interpolated onto a much denser mesh.", "Spin fluctuations are left out, and if they are strong here they would lower the transition, or remove it.", "Our own script gets the gap at 0 K, which is Δ and not 2Δ, from the isotropic transition by Mitrović's fit, the coherence length from that gap, and the penetration depth from λ and the plasma energy, as means over directions for a crystal without defects."], "caution": "Some of these results are doubtful; see the notes after them.", "structure": {"cell": {"a": 6.997, "c": 3.27}, "sites": [["Ti", "3f", 0.3818, 0, 0], ["Mo", "3g", 0.7397, 0, 0.5], ["Ge", "2d", "1/3", "2/3", 0.5], ["Si", "1a", 0, 0, 0]], "relaxed_in": "r²SCAN", "starting_structure": "a guess, made by putting other elements into another crystal's structure, and relaxing or resizing it with learned potentials"}, "values": {"electron_phonon_coupling_lambda": 1.1, "lambda_by_the_element_that_moves": {"Ti": 0.42, "Mo": 0.38, "Ge": 0.26, "Si": 0.04}, "three_lowest_branches_share_of_lambda_percent": 20, "most_strongly_coupled_share_of_the_zone_that_gives_half_of_lambda_percent": 40, "superconducting_temperature_K": 16, "superconducting_temperature_at_other_mu_star_K": {"0.10": 18, "0.16": 13}, "superconducting_temperature_anisotropic_K": 16, "superconducting_temperature_by_mcmillans_formula_K": 15, "superconducting_temperature_by_allen_and_dynes_formula_K": 16, "superconducting_gap_meV": 2.6, "gap_spread_percent": 39, "london_penetration_depth_nm": 93, "coherence_length_nm": 9.7, "sommerfeld_coefficient_with_phonon_enhancement_mJ_per_K2_per_mol_of_formula_units": 38, "states_of_both_spins_at_fermi_level_per_eV_per_atom": 0.84, "plasma_energy_eV": 3.1, "root_mean_square_fermi_speed_1e6_m_per_s": 0.26, "coupling_weighted_logarithmic_mean_phonon_energy_meV": 19, "coupling_weighted_root_mean_square_phonon_energy_meV": 22, "lambda_times_mean_square_phonon_energy_meV2": 520, "phonon_energy_below_which_half_of_lambda_lies_meV": 20, "highest_phonon_energy_meV": 60}, "ground_state": {"method": "r²SCAN", "program": "dft", "energy_above_hull_meV_per_atom": 25, "magnetic_order": "none"}, "notes_on_the_results": {"notes": ["The density of states is averaged over much less than 0.1 eV, and a mean over that range differs from it.", "The anisotropic transition temperature is from equations that let the gap vary over the Fermi surface, and follow the density of states away from the Fermi level. At a quarter of that temperature, the middle 90% of the states at the Fermi level have gaps of 2.05 to 3.13 meV, a spread of 39% of their mean.", "With an eighth of the points on the mesh for the Fermi surface, λ comes out within 1%, and the transition 0.1 K higher. The density of states on the mesh for the Fermi surface is 4% above the converged one, so λ is probably about as much too high. The figure that is given for the states at the Fermi level is the converged one, and not the mesh's. The phonons' own mesh wasn't refined."]}, "run_times": {"this_property": ["r²SCAN single point, 2 runs (9 atoms): 10 s (112 k-points) and 23 s (735 k-points) on 4 vCPUs (Intel Xeon).", "r²SCAN relaxation (9 atoms, 324 k-points, 5 steps): 18 s on 4 vCPUs (Intel Xeon).", "r²SCAN DFPT electron–phonon coupling with its ground state, Boltzmann resistivity and Eliashberg equations (9 atoms, 432 k-points, 16-point q-mesh, 5,488-point fine k- and q-mesh): 12 min on 60 vCPUs (Intel Xeon).", "Together these used 12 vCPU-hours."]}}